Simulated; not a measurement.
{"formula": "C6H10N4O6", "space_group": "C2/c", "property": "orbital make-up of the electronic states", "method": {"name": "r²SCAN+rVV10, with Löwdin's projections of the states", "program": "our DFT code", "known_error": "In our tests on 61 crystals, our DFT code and VASP agreed within 0.05 eV on a centre and 1 point on a share nine times in ten, but another choice of orbitals often changes a share by 10 to 60% of itself, and typically moves a centre by 0.1 eV, or by 0.3 for an early metal's d and 0.7 for a metal's p."}, "notes": ["Our DFT code projects the states on free atoms' orbitals, made orthogonal by Löwdin's method, and our own script averages over energy, so counts and shares are approximate.", "A shell's centre is the mean energy of the middle 80% of its filled states, over all its element's atoms, and its marks are the means around their 10% and 90% points. Its count includes its share of the bonds, so a formally empty shell has one too.", "What a shell has below the lowest energy that is counted, as in the 2s bands of N, O and F, is left out, so its count can be short.", "Energies are from the valence-band top, and states are counted down to −12 eV. A shell may have gaps between its marks, so its centre is a mean and needn't be a level. Weight in a distant band can pull a mark far out, and the centre too.", "The shares of the highest filled and the lowest empty state are means over any states that are degenerate with them. Those within 0.3 eV can differ, since a flatter band nearby can outweigh that state.", "The rest of the states lies in shells that aren't named, such as most elements' outer s, or in no orbital, as between the atoms.", "The remaining notes are on the crystal's structure and ground state.", "In a crystal of molecules, the gap in r²SCAN+rVV10 was typically 35 to 45% narrower than by G₀W₀ in our tests."], "structure": {"cell": {"a": 15.716, "b": 9.587, "c": 7.029, "beta": 114.22}, "sites": [["C", "4e", 0, 0.0396, 0.25], ["C", "4e", 0, 0.3301, 0.25], ["C", "8f", 0.0666, 0.2557, 0.4114], ["C", "8f", 0.0683, 0.1112, 0.4133], ["H", "4e", 0, 0.443, 0.25], ["H", "4e", 0, 0.9267, 0.25], ["H", "8f", 0.1217, 0.0552, 0.54], ["H", "8f", 0.1198, 0.34, 0.7118], ["H", "8f", 0.1423, 0.4337, 0.5387], ["H", "8f", 0.2006, 0.2817, 0.6336], ["O", "8f", 0.1119, 0.388, 0.9427], ["O", "8f", 0.1732, 0.1825, 0.0343], ["O", "8f", 0.2091, 0.3497, 0.2627], ["N", "8f", 0.1367, 0.3322, 0.5829], ["N", "8f", 0.1652, 0.3045, 0.081]], "relaxed_in": "r²SCAN+rVV10", "starting_structure": "a measured one from the Crystallography Open Database"}, "values": {"filled_shells": {"C 2p": {"electrons_per_atom": 2.8, "centre_eV": -4.21, "lower_mark_eV": -9.1, "upper_mark_eV": -0.4}, "H 1s": {"electrons_per_atom": 0.5, "centre_eV": -6.37, "lower_mark_eV": -9.5, "upper_mark_eV": -3.0}, "O 2p": {"electrons_per_atom": 4.5, "centre_eV": -2.98, "lower_mark_eV": -8.1, "upper_mark_eV": -0.4}, "N 2p": {"electrons_per_atom": 2.9, "centre_eV": -7.39, "lower_mark_eV": -8.9, "upper_mark_eV": -4.7}}, "shares_within_0.3_eV_of_the_valence_band_top_percent": {"O 2p": 72, "C 2p": 26, "N 2p": 2, "the rest": 1}, "shares_within_0.3_eV_of_the_conduction_band_bottom_percent": {"O 2p": 54, "N 2p": 37, "C 2p": 4, "H 1s": 1, "the rest": 5}, "shares_of_the_highest_filled_state_percent": {"O 2p": 68, "C 2p": 29, "N 2p": 3}, "shares_of_the_lowest_empty_state_percent": {"O 2p": 51, "N 2p": 35, "C 2p": 7, "H 1s": 2, "the rest": 5}}, "ground_state": {"method": "r²SCAN+rVV10", "program": "our DFT code", "energy_above_hull_meV_per_atom": 442, "magnetic_order": "none"}, "run_times": {"this_property": ["Our DFT code, r²SCAN+rVV10 single point with density of states (52 atoms, 4×4×4 k-mesh, 441-point k-mesh for the density of states): 62 s on 16 vCPUs (AMD EPYC)."]}}